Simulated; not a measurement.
{"formula": "Y2Ge2O7", "space_group": "P4_32_12", "property": "electronic permittivity and Born charges", "method": {"name": "HSE06 perturbation theory, with the ions held, on the structure from r²SCAN", "program": "dft", "known_error": "In our tests of HSE06 on 19 crystals without moments, the electronic permittivity was typically 2% from the measured one, and at worst 35% too low."}, "notes": ["The indices and the reflectance, at normal incidence, hold well below the gap and above the vibrations, and the polarisability is by Clausius and Mossotti's relation. A single permittivity is a mean over directions, and the single index and the reflectance follow from the mean electronic permittivity. The principal indices are listed lowest first, and the birefringence is their spread.", "Tensors have x along a and y in the plane of a and b, and a Born tensor is that of the atom at its site's listed position, with a row for each direction of the field. An element's sites are numbered in the structure's order.", "The structure's stability wasn't tested in HSE06.", "The remaining notes are on the crystal's structure and ground state.", "A real form can lie above another if it is made at high pressure or temperature. DFT can also misrank two forms, as r²SCAN puts rutile above anatase, and hcp Co above bcc.", "The gap in r²SCAN is typically 20 to 30% too narrow, by our tests."], "values": {"electronic_permittivity": 3.33, "refractive_index": 1.82, "principal_refractive_indices": [1.816, 1.828, 1.828], "birefringence": 0.012, "reflectance_below_the_gap": 0.085, "electronic_polarisability_Å3_per_formula_unit": 15.0, "electronic_permittivity_tensor": [[3.34, 0, 0], [0, 3.34, 0], [0, 0, 3.3]], "born_charges_e": [{"site": "Y", "mean": 3.81, "tensor": [[3.72, 0.23, -0.09], [0.05, 4.01, 0.11], [-0.04, 0.03, 3.71]]}, {"site": "Ge", "mean": 3.43, "tensor": [[3.69, 0.03, 0.01], [-0.05, 2.98, -0.28], [0.24, -0.04, 3.6]]}, {"site": "O1", "mean": -1.9, "tensor": [[-1.31, -0.08, -0.21], [-0.08, -1.31, 0.21], [-0.21, 0.21, -3.07]]}, {"site": "O2", "mean": -2.05, "tensor": [[-2.67, -0.34, 0.16], [-0.2, -2.08, -0.02], [0.05, -0.06, -1.4]]}, {"site": "O3", "mean": -2.14, "tensor": [[-1.93, 0.3, 0.22], [0.47, -2.52, -0.12], [0.24, -0.15, -1.96]]}, {"site": "O4", "mean": -2.1, "tensor": [[-1.21, 0.04, 0.03], [0.05, -2.69, -0.3], [0.03, -0.3, -2.41]]}]}, "measured": ["Measured: refractive index 1.84."], "structure": {"cell": {"a": 6.814, "c": 12.412}, "sites": [["Y", "8b", 0.1244, 0.3528, 0.385], ["Ge", "8b", 0.0994, 0.1525, 0.8696], ["O", "4a", 0.1959, 0.1959, 0], ["O", "8b", 0.0313, 0.0771, 0.6264], ["O", "8b", 0.0626, 0.6619, 0.3214], ["O", "8b", 0.1431, 0.3152, 0.205]], "relaxed_in": "r²SCAN", "starting_structure": "a measured one from the Crystallography Open Database"}, "ground_state": {"method": "r²SCAN", "program": "dft", "energy_above_hull_meV_per_atom": 8, "magnetic_order": "none"}, "notes_on_the_results": {"notes": ["The remaining notes are on the crystal's structure and ground state.", "The crystal lies 8 meV per atom above another structure of this formula, one from the Materials Project in space group Fd-3m."]}, "run_times": {"this_property": ["HSE06 single point (44 atoms, 8 k-points): 88 s on 16 vCPUs (AMD EPYC).", "HSE06 DFPT permittivity and Born charges with their ground state (44 atoms, 8 k-points): 12 min on 16 vCPUs (AMD EPYC).", "Together these used 3.6 vCPU-hours."]}}